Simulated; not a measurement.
{"formula": "Gd3GaS6", "space_group": "Cmc2_1", "property": "refractive index and optical absorption", "method": {"name": "r²SCAN by independent particles, moved to HSE06's gap, without excitons, local fields, phonons or spin–orbit coupling", "program": "dft", "known_error": "We have no test on magnets, and in our tests on 54 other crystals with direct gaps over 1.2 eV, it missed the refractive index measured below the gap by 3% on average."}, "notes": ["In a magnet one shift for all transitions is crude, and those within an ion's own shell, which colour many such crystals, are missing. r²SCAN misplaces the f levels of Gd, so the transitions from or to them are unreliable.", "The onsets share the error of HSE06's gap. In our tests on 150 semiconductors to which it gave 1 to 4 eV, HSE06 missed the measured gap by 0.3 eV on average, and was up to about 1 eV too narrow in ionic ones.", "Coordinates of k are in the reciprocal axes of the conventional cell.", "The remaining notes are on the crystal's structure and ground state.", "The gap in r²SCAN is typically 20 to 30% too narrow, by our tests.", "r²SCAN can choose the wrong magnetic order, or give one to a crystal that really has none."], "caution": "The crystal's structure or ground state is in some doubt; see the notes after the results.", "structure": {"cell": {"a": 10.787, "b": 13.399, "c": 6.504}, "sites": [["Gd", "4a", 0, 0.0995, 0], ["Gd", "8b", 0.1849, 0.4001, 0.085], ["Ga", "4a", 0, 0.3003, 0.624], ["S", "4a", 0, 0.283, 0.2774], ["S", "4a", 0, 0.459, 0.7652], ["S", "8b", 0.1622, 0.0284, 0.292], ["S", "8b", 0.1643, 0.2344, 0.798]], "relaxed_in": "r²SCAN", "starting_structure": "a guess, made by putting other elements into another crystal's structure, and relaxing or resizing it with learned potentials"}, "values": {"refractive_index_at_long_wavelengths": 2.44, "electronic_permittivity": 5.96, "refractive_index_at_589_nm": 2.58, "refractive_index_at_589_nm_by_polarisation": {"along a": 2.59, "along b": 2.54, "along c": 2.6}, "birefringence_at_long_wavelengths": 0.053, "birefringence_at_589_nm": 0.063, "abbe_number": 14, "onset_of_direct_absorption_at_1_per_μm_eV": 3.21, "onset_above_band_gap_eV": 0.17, "onset_of_direct_absorption_at_10_per_μm_eV": 3.54, "direct_absorption_at_589_nm_per_μm": 0, "efficiency_of_an_ideal_solar_cell_0.5_μm_thick_by_direct_absorption_percent": 2.7}, "ground_state": {"method": "r²SCAN", "program": "dft", "energy_above_hull_meV_per_atom": 0, "magnetic_order": "antiferromagnetic", "kind_of_order_is_decided_in_this_method": false}, "notes_on_the_results": {"notes": ["Every transition is moved up by 0.62 eV, which makes the least direct gap 3.08 eV, as in HSE06. The band gap in HSE06 is 3.05 eV, and without phonons nothing is absorbed between the two.", "The transition across r²SCAN's least direct gap, at the zone-boundary point k = (0, 1, 0), is weak: its Kane energy 2|p|²/m is 0.11 eV, as a mean over polarisations (0.16 along a, 0.01 along b and 0.16 along c). That is summed over the 2 transitions within about 0.03 eV of the lowest. The first transition at that point whose mean Kane energy is 1 eV or more lies 0.46 eV higher.", "Some polarisation reaches 1 per μm at 3.16 eV, and at 3.32 eV all of them do, a spread of 0.16 eV. By axis, it is first reached at 3.16 eV along a, 3.32 eV along b and 3.27 eV along c.", "Up to 10 eV, the mean ε₂, smoothed by 0.1 eV, has a peak of 9.5 at 6.4 eV.", "Sunlight (AM1.5G) offers 1.6 mA/cm² above the band gap of 3.05 eV, of which a film 500 nm thick on a mirror, with no reflection at its front, absorbs 1.1. With only the radiative loss of a perfect absorber with that gap, a film's efficiency would be 2.7%.", "The remaining notes are on the crystal's structure and ground state.", "The magnetic order is undecided, since the lowest states are too close to rank with confidence.", "The gap depends on the order: in r²SCAN and on the same k-points, another state, with a net moment of 7.0 μB per formula unit, has a gap that is 0.06 eV narrower."]}, "run_times": {"this_property": ["HSE06 single point with band energies (20 atoms, 16 k-points, bands at 2 k-points, spin-polarised): 1.8 min on 16 vCPUs (Intel Xeon).", "r²SCAN single point with independent-particle optics (20 atoms, 90 k-points, 262 bands, k·p interpolation between the k-points, spin-polarised): 5.0 min on 16 vCPUs (Intel Xeon).", "r²SCAN single point with independent-particle optics (20 atoms, 90 k-points, 1 k-point for the optics, 106 empty bands, spin-polarised): 3.7 min on 16 vCPUs (Intel Xeon).", "Together these used 2.8 vCPU-hours."]}}